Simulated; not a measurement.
{"formula": "Li6Ho(BO3)3", "space_group": "P2_1/c", "property": "doping limits", "method": {"name": "r²SCAN supercells of the charged native defects, at one k-point, corrected for their size, and set against HSE06's band edges", "program": "VASP 6.6.1, with our DFT code for the band edges and the permittivity, and pydefect 0.10.1 for the correction", "known_error": "Where two crystals' limits differed by 0.75 eV or more, the one with the lower value had reached the higher measured carrier density in 26 of 26 p-type pairs, mostly against three oxides, and 36 of 47 n-type ones, and in wide gaps the limits can be too hopeful by 0.7 eV or more."}, "notes": ["A limit is the Fermi level at which the first of these native defects costs nothing, and says nothing of whether a dopant dissolves or is shallow.", "The remaining notes are on the crystal's structure and ground state.", "Ho is calculated as trivalent, with its 4f electrons held in the core, so their moment and levels are left out. Its PAW file is pslibrary's, regenerated with an added f projector that was set by agreement with VASP.", "The gap in r²SCAN is usually too narrow, but the 4f levels that are left out, above all Pr's and Tb's, can really lie inside a wide gap, and make the real one narrower still."], "values": {"host_band_gap_eV": 6.59, "p_type_limit_above_valence_band_eV": null, "n_type_limit_below_conduction_band_eV": null, "growth_for_these_limits": "the best for each doping"}, "structure": {"cell": {"a": 7.144, "b": 16.285, "c": 6.611, "beta": 105.28}, "sites": [["Li", "4e", 0.0459, 0.03, 0.1705], ["Li", "4e", 0.0609, 0.7049, 0.0457], ["Li", "4e", 0.1936, 0.5347, 0.0557], ["Li", "4e", 0.2154, 0.2058, 0.8657], ["Li", "4e", 0.3643, 0.0531, 0.9166], ["Li", "4e", 0.4291, 0.0037, 0.3236], ["Ho", "4e", 0.4194, 0.6903, 0.8475], ["B", "4e", 0.0599, 0.6155, 0.6892], ["B", "4e", 0.2147, 0.1213, 0.5001], ["B", "4e", 0.4145, 0.6354, 0.3381], ["O", "4e", 0.0363, 0.0884, 0.4141], ["O", "4e", 0.0782, 0.6987, 0.7292], ["O", "4e", 0.1076, 0.0788, 0.9241], ["O", "4e", 0.2237, 0.5685, 0.7711], ["O", "4e", 0.2409, 0.2032, 0.5581], ["O", "4e", 0.3526, 0.6854, 0.1648], ["O", "4e", 0.3818, 0.0744, 0.5401], ["O", "4e", 0.4104, 0.5525, 0.3238], ["O", "4e", 0.491, 0.674, 0.5289]], "relaxed_in": "r²SCAN", "starting_structure": "a measured one from the Crystallography Open Database"}, "ground_state": {"method": "r²SCAN", "program": "our DFT code", "energy_above_hull_meV_per_atom": 2, "magnetic_order_without_4f_moments": "none"}, "notes_on_the_results": {"notes": ["The limits are from vacancies of Li, Ho, B and O; the vacancy of a whole BO₃ ion; interstitial Li, Ho, B and O; the antisites O on Li, O on Ho, O on B, Li on O, Ho on O, Ho on Li, B on O, B on Li and Li on Ho. Of the sites of Li and O, only three each were calculated. Net charges are in brackets, with any spin. With its electrons paired, each is taken at its usual charges, or, if it has none, at growing charges of both signs, up to one that is too great for it, and beyond 4 only as far as its ions' full charges lead. Unpaired electrons are tried where one of those states has a level for them. A listed state needn't be the defect's stable one anywhere in the gap, and at a high charge may include carriers that the host traps beside it. No molecular ion was calculated as an interstitial. The supercell has 228 atoms, and its images lie 10.9 Å apart. There, at one mean-value k-point, away from Γ, VASP relaxed 199 defect structures with PBEsol, and then, with r²SCAN, each defect's best at each charge that it held. A relaxation stops, often at its first step in the second functional, once it is predicted to gain under 4 meV more in the first or 8 meV in the second, and that gain is counted. One that runs out of steps may have up to 50 meV left. The size correction (after Kumagai and Oba) uses a static permittivity of 6.9 to 9.0 by axis.", "Aligned by the mean electrostatic potential, HSE06's valence-band top lies 0.84 eV below r²SCAN's, and its conduction-band bottom 0.33 eV above r²SCAN's, whose gap is 5.42 eV with the supercell's settings. The 4f electrons of Ho are held in the core, so any band edge, level or trapping that they would bring is left out. HSE06 can make a gap this wide too narrow, and both limits too hopeful. In our tests the limits were up to 0.7 eV too hopeful in main-group oxides and nitrides, and the gaps fell shortest in salts, while those of titanates and a tantalate were about right. The chemical potentials are bounded by the crystal's competing phases, calculated in our DFT code with r²SCAN at 0 K, and by O₂ at 1000 K and 1 bar, with free energies from CODATA and the NIST-JANAF tables. Any lower form of its own formula is ignored. These energies put the crystal 2 meV per atom above its competing phases of other formulas, which is within the functional's error, so it is taken as level with them, which narrows the chemical potentials' range or fixes them.", "p-type limit: not settled, since a calculation gave no energy for B on Li (2+), which might pin first. The structures that did settle put it at 1.46 eV or more, counted from the valence-band top into the gap. With the Fermi level at that value, interstitial Li (+) costs nothing. This is with chemical potentials, counted from the elements at 0 K, of −2.80 eV for Li, −8.51 eV for Ho, −5.25 eV for B and −1.10 eV for O, in equilibrium with O₂ gas at 1000 K and 1 bar, solid HoBO₃ from the Materials Project, solid Li₃BO₃ from the Materials Project and solid LiBO₂ from the Materials Project.", "In that growth, with the Fermi level at the valence-band top, the formation energies, in the order in which the donors would pin it, are −1.46 eV for interstitial Li (+), −1.51 eV for Ho on Li (2+), −1.87 eV for interstitial Ho (3+), −1.78 eV for the BO₃ vacancy (3+), −1.46 eV for Li on O (3+), −0.90 eV for the O vacancy (2+), −1.30 eV for interstitial B (3+), 0.27 eV for Ho on O (5+), 1.58 eV for Ho on O (4+, spin 1/2), 2.02 eV for B on O (4+, spin 1/2), 1.21 eV for Li on O (2+, spin 1/2), 1.46 eV for the BO₃ vacancy (2+, spin 1/2), 2.91 eV for B on O (3+), 2.20 eV for interstitial B (2+, spin 1/2), 3.39 eV for Ho on O (3+), 2.30 eV for interstitial Ho (2+, spin 1/2), 2.12 eV for the O vacancy (+, spin 1/2), 5.55 eV for B on O (2+, spin 1/2), 3.00 eV for O on Li (+), 3.38 eV for Ho on Li (+, spin 1/2), 7.22 eV for Ho on O (2+, spin 1/2), 3.78 eV for O on B (+), 3.97 eV for Li on O (+), 6.80 eV for O on Ho (+, spin 1), 9.42 eV for B on O (+) and 12.16 eV for Ho on O (+). For a lower form of interstitial Ho (3+), a lower form of Ho on O (+), a lower form of Ho on O (5+) and B on O (5+) there is only a rough estimate from PBEsol, by which each would pin the Fermi level later. Interstitial Li (+) has 5 O at 2.07 to 2.40 Å, 2 Li at 2.35 to 2.52 Å and 1 B at 2.49 Å.", "n-type limit: not settled, since a calculation gave no energy for interstitial O (2−), which might pin first. The structures that did settle put it at 1.87 eV or more, counted from the conduction-band bottom into the gap. With the Fermi level at that value, the Li vacancy (−) costs nothing. This is with chemical potentials, counted from the elements at 0 K, of −0.89 eV for Li, −2.80 eV for Ho, −0.14 eV for B and −4.71 eV for O, in equilibrium with solid HoBO₃ from the Materials Project, solid Li₃BO₃ from the Materials Project, solid HoB₄ from the Materials Project and solid Ho₂O₃ from the Materials Project.", "In that growth, with the Fermi level at the conduction-band bottom, the formation energies, in the order in which the acceptors would pin it, are −1.87 eV for the Li vacancy (−), −2.48 eV for Li on Ho (2−), −3.39 eV for O on Li (3−), −2.30 eV for the Ho vacancy (3−), −2.06 eV for the B vacancy (3−), 0.02 eV for O on Li (2−, spin 1/2), 0.14 eV for O on B (4−, spin 1/2), 1.14 eV for B on O (3−), 1.37 eV for the B vacancy (2−, spin 1/2), 1.72 eV for B on O (2−, spin 1/2), 2.70 eV for O on B (3−), 1.80 eV for the Ho vacancy (2−, spin 1/2), 2.73 eV for O on Ho (3−), 3.08 eV for Li on O (3−), 2.98 eV for Li on O (2−, spin 1/2), 2.26 eV for Li on Ho (−, spin 1/2), 7.24 eV for Ho on O (3−), 2.78 eV for B on O (−), 6.28 eV for O on B (2−, spin 1/2), 3.17 eV for Li on O (−), 6.81 eV for O on Ho (2−, spin 1/2), 7.18 eV for Ho on O (2−, spin 1/2), 4.16 eV for O on Li (−), 6.92 eV for Ho on O (−), 9.49 eV for O on B (−) and 11.84 eV for O on Ho (−). Where a defect costs more at a greater charge, by these energies it never takes that charge with the Fermi level in the gap. For a lower form of the B vacancy (3−), O on Ho (5−), a lower form of O on B (3−), O on B (5−), a lower form of Li on O (3−) and a lower form of Ho on O (3−) there is only a rough estimate from PBEsol, by which each would pin the Fermi level later. Around the Li vacancy (−), its 4 nearest O (at first 1.84 to 1.93 Å away) move by up to 0.3 Å outwards.", "O on Li (3+), O on Li (2+), O on Ho (3+), O on Ho (2+), O on B (3+) and O on B (2+) are left out, since each doesn't hold that charge here, and takes electrons from the valence band or from distant atoms. Whether a defect holds a charge was tested only in PBEsol or r²SCAN, so a state that is left out might be held with the Fermi level between r²SCAN's band edge and HSE06's. One of the runs for each of O on Li (3−) and O on Ho (5−) gave no usable energy, so a cheaper form may have been missed."]}, "run_times": {"this_property": ["Our DFT code, r²SCAN single point (76 atoms, 16 k-points): 13 s on 16 vCPUs (AMD EPYC).", "Our DFT code, HSE06 single point (76 atoms, 10 k-points): 3.0 min on 32 vCPUs (AMD EPYC).", "Our DFT code, r²SCAN single point with band energies (76 atoms, 24 k-points, bands at 4 k-points): 19 s on 16 vCPUs (AMD EPYC).", "Our DFT code, r²SCAN DFPT Γ-point phonons, permittivity and Born charges with their ground state (76 atoms, 16 k-points): 1.8 h on 16 vCPUs (AMD EPYC).", "pydefect, finite-size charge corrections, 248 runs: 2 to 6 s each on 4 vCPUs, summing to 15 min.", "Our DFT code, r²SCAN DFPT permittivity and Born charges with their ground state (76 atoms, 16 k-points): 12 min on 16 vCPUs (Intel Xeon).", "Our DFT code, RPA@r²SCAN dielectric matrix at one q-point with its ground state (76 atoms, 2 k-points, 3,095 empty bands, 100 eV screening cutoff): 4.1 min on 16 vCPUs (AMD EPYC).", "Our DFT code, DD-RSH-CAM single point (76 atoms, 10 k-points): 4.3 min on 32 vCPUs (Intel Xeon).", "Its runs, timed or not, include those on the perfect crystal, and any on an element, but not those behind its hull of competing phases."]}}